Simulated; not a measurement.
{"formula": "NbO2", "space_group": "I4_1/amd", "property": "optical response and colour of a metal", "method": {"name": "r²SCAN", "program": "dft", "known_error": "In our tests on 21 metals, its reflectance near 633 nm missed the measured one by 4 percentage points in the median, but by 19 to 28 in copper, TiN and AuAl₂, and in an earlier test by 38 in VN."}, "notes": ["The spectrum is that of independent particles, without local fields or spin–orbit coupling. The free electrons' damping isn't calculated, but taken as 0.1 eV. The transitions between bands are smeared by 0.1 eV, and their lifetimes, which would smooth peaks and dips, are left out.", "A reflectance is a flat surface's at normal incidence, and the colour is that of its mirror reflection in daylight. They and ε are means over polarisations. The film is free-standing and has that mean ε, and the sunlight is AM1.5G. The sphere is far smaller than the wavelength, and a value for a range is a mean over photon energy.", "Correlation, which makes the electrons of a narrow d band heavier, is left out, so the real plasma energies are probably lower.", "The lowest plasmon is taken as the first energy at which ε₁ rises through zero with an ε₂ under 2, or under 5 if that zero is sharp. The strongest peak of energy loss can lie far higher."], "values": {"unscreened_plasma_energy_of_free_electrons_eV": 5.03, "least_unscreened_plasma_energy_over_polarisations_eV": 2.02, "polarisation_of_plasmon_and_onset": "across c", "lowest_plasmon_eV": 2.66, "interband_onset_eV": null, "width_of_clear_window_above_plasmon_eV": 1.28, "reflectance_percent": {"450 nm": 19, "550 nm": 59, "633 nm": 72, "650 nm": 73}, "permittivity_at_633_nm": {"ε1": 0.62, "ε2": 5.4}, "interband_ε2": {"0.5 eV": 4.7, "0.75 eV": 1.6, "1 eV": 0.86, "1.25 eV": 0.79, "1.5 eV": 1.9, "2 eV": 5.0, "3 eV": 1.9, "5 eV": 4.2}, "colour_CIELAB": {"L*": 81, "a*": -1, "b*": 43, "C*": 43}, "sunlight_absorbed_by_an_opaque_piece_percent": 39, "daylight_through_a_10_nm_film_percent": 57, "width_of_hyperbolic_range_eV": 1.16, "absorption_of_a_small_sphere_in_water_um2_per_um3": {"400 to 700 nm": 43, "700 to 1350 nm": 3.4}, "mean_interband_ε2_from_800_to_2500_nm": 1.6}, "structure": {"origin_choice": 2, "cell": {"a": 4.015, "c": 8.799}, "sites": [["Nb", "4a", 0, 0.75, 0.125], ["O", "8e", 0, 0.25, 0.1191]], "relaxed_in": "r²SCAN", "starting_structure": "a calculated one from the Alexandria database"}, "ground_state": {"method": "r²SCAN", "program": "dft", "energy_above_hull_meV_per_atom": 72, "magnetic_order": "none"}, "notes_on_the_results": {"notes": ["The free electrons' plasma energy is 5.03 eV (6.0 across c and 2.0 along c). The plasmon is given for light polarised across c, where the crystal conducts best. With the transitions between bands, the lowest plasmon lies at 2.66 eV, where that polarisation's ε₁ rises through zero and ε₂, with the free electrons' part, is 0.67. By axis, the lowest plasmons are: 2.66 eV across c and 3.37 eV (a zero at 0.62 eV is too damped) along c.", "Up to 8 eV, the mean ε₂ of the transitions between bands has local peaks of 5.9 at 2.3 eV and 5.8 at 5.3 eV. For light polarised across c, the ε₂ of the transitions between bands is already over 1 at 0.3 eV, the lowest energy that is looked at, so no onset is given. But it falls under 1 higher up. Counting only energies below 5 eV, it stays there longest from 1.69 eV, and that stretch ends at 3.93 eV. It stays under 1 from the plasmon up to 3.93 eV, which is a clear window of 1.28 eV.", "At 633 nm, by axis, ε is −4.7 + 0.89i across c and 11 + 15i along c. Depending on the polarisation, it reflects 87% across c and 43% along c, a contrast of 44 points.", "Between 0.5 and 5 eV, a small sphere of it in water absorbs with its most prominent peak at 2.07 eV, where its cross-section for each volume is 180 μm² per μm³ and ε is −3.5 + 0.83i for the polarisation that absorbs most. The sphere's plasmon needs ε₁ near −3.5 and a small ε₂.", "From 0.71 eV to 1.87 eV the crystal is hyperbolic: ε₁ is negative for one polarisation and positive for another, and in both larger in size than ε₂. The loss matters least at 1.12 eV, where ε is −25 + 3.3i across c and 8.7 + 1.0i along c. Its lower end is set by the positive ε₁, and just beyond it ε is 2.2 + 2.3i along c. Its upper end is set by the positive ε₁, and just beyond it ε is 14 + 15i along c.", "The remaining notes are on the crystal's structure and ground state.", "The crystal lies 72 meV per atom above another structure of this formula, one from the Materials Project in space group I4_1/a."]}, "run_times": {"this_property": ["r²SCAN single point with independent-particle optics (6 atoms, 864 k-points, 62 bands, k·p interpolation between the k-points): 33 s on 4 vCPUs (AMD EPYC)."]}}